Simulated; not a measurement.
{"material": "I4₁/amd MoB(001) on C2/m TaSb₂(001)", "family": "joints between two conductors", "design": {"substrate": "TaSb2", "film": "MoB", "fit": 1}, "method": "One abrupt interface between two stoichiometric slabs in vacuum, at 0 K, with the film strained to the substrate. Indices are on the axes of each space group's standard setting. Each crystal was relaxed beforehand in r²SCAN+rVV10 in VASP. The learned potential PET-MAD ranked its faces and endings, and with D3 chose the arrangement, and but for magnetic metals and some other magnets set the film's thinning and inner displacements and each slab's far face, which DFT holds as they are. r²SCAN+rVV10 in our DFT code (PAW, 480 eV, dipole correction) relaxed up to 6 Å on each side of the interface, and the same atoms of each slab alone, for up to three pairs of endings. The values are those of the pair with the highest work of separation less the cost of its two cuts, which is the potential's less what the bare slabs gain in DFT.", "check_against_measurements": {"summary": "The works were compared with published values for 30 pairs. The 6 pairs of solid elements, whose values rest on estimated surface energies, were 0.27 J/m² off (root mean square), but the 24 of a metal on a carbide, nitride or boride, mostly measured as liquid drops and then raised by 28% (the median by which the solid metals' calculated surface energies exceed their liquids' measured surface tensions), were 1.3 J/m² too high on average, and their differences hardly beat predicting none (1.15 against 1.26 J/m²). The work functions of 41 faces, nearly all of elements, were 0.31 eV off, and 0.11 eV too low on average. Works between other compounds, and the distance, are unchecked. About a fifth of the library was added after this comparison: most of its magnets, ordered alloys and semimetals, every crystal of over 24 atoms, and those with Pr, Nd or a noble gas.", "properties": {"work of separation": {"bar": "missed, with an error in a change of 1.18 J/m², against a bar of 0.45 and 1.44 for predicting no change", "least_change_taken_as_resolved": "1.45 J/m²"}, "contact potential": {"bar": "missed, with an error in a change of 0.41 eV, against a bar of 0.30 and 0.82 for predicting no change", "least_change_taken_as_resolved": "0.45 eV"}}}, "warnings": ["Nothing tests how far the two crystals would react in time, or whether this interface could be grown. Other faces, endings or oxygen contents can give very different values."], "caution": "Some of these results are doubtful; see the notes after them.", "substrate": {"formula": "TaSb2", "space_group": "C2/m", "lattice_lengths_A": [10.245, 3.672, 8.328], "face": "(001)", "cells_in_the_ending": 1, "outer_planes_before_relaxing": "Ta, Sb at 0.6 Å, Sb at 2.2 Å, Ta at 2.7 Å", "on_the_relaxed_bare_face": "each element's outermost atom lies at a depth of 0.0 Å for Sb and 0.1 Å for Ta", "bare_work_function_eV": 3.76}, "film": {"formula": "MoB", "space_group": "I4_1/amd", "lattice_lengths_A": [3.115, 3.115, 16.951], "face": "(001)", "cells_in_the_ending": 1, "outer_planes_before_relaxing": "B, Mo at 0.7 Å, Mo at 2.5 Å", "on_the_relaxed_bare_face": "each element's outermost atom lies at a depth of 0.0 Å for B and 0.4 Å for Mo", "note": "The lattice lengths are the unstrained crystal's, and the bare levels the strained film's.", "bare_work_function_eV": 4.71}, "fit": "12 cells of MoB(001) on 6 of TaSb₂(001), with [230] along [110], in 112.9 Å² and 216 atoms; the film is strained by +1.2% and −4.3% in the plane and +1.5% along its normal", "values": {"work_of_separation_J_per_m2": 3.34, "shortest_distance_across_A": 2.21, "contact_potential_eV": 0.96}, "standard_errors": {}, "definitions": {"work_of_separation_J_per_m2": "The energy to part the interface into two relaxed slabs, with the film still strained.", "shortest_distance_across_A": "The shortest distance between an atom of the substrate and one of the film.", "contact_potential_eV": "The film's work function less the substrate's, on the bare faces that join."}, "search": ["the learned potential PET-MAD, with D3's dispersion, relaxed 30 placings of 3 pairs of endings, and has a work of separation of 3.49 J/m² for this one", "TaSb₂ ends, before relaxing and in one cell of its face, in Ta, Sb at 0.6 Å, Sb at 2.2 Å, Ta at 2.7 Å", "MoB ends, before relaxing and in one cell of its face, in B, Mo at 0.7 Å, Mo at 2.5 Å"], "other_endings": [], "bonding": "shortest distance across 2.21 Å (B–Ta, the film's atom first); contacts within 1.17 times their covalent radii and 0.7 Å of both atoms' shortest: B–Ta 8.9 per nm² at 2.21–2.64 Å, B–Sb 2.7 per nm² at 2.42–2.60 Å, Mo–Ta 7.1 per nm² at 2.61–2.97 Å, Mo–Sb 5.3 per nm² at 2.87–3.25 Å", "structure": {"cell_A": [[-3.672, 10.245, 0.0], [-11.016, 0.0, 0.0], [0.0, 0.0, 40.32]], "symbols": "Sb Sb Ta Sb Sb Ta Sb Sb Ta Sb Sb Ta Sb Sb Ta Sb Sb Ta Sb Sb Ta Sb Sb Ta Sb Sb Ta Sb Sb Ta Sb Sb Ta Sb Sb Ta Sb Sb Ta Sb Sb Ta Sb Sb Ta Sb Sb Ta Sb Sb Ta Sb Sb Ta Sb Sb Ta Sb Sb Ta Sb Sb Ta Sb Sb Ta Sb Sb Ta Sb Sb Ta B Mo Mo B B Mo Mo B B Mo Mo B B Mo Mo B B Mo Mo B B Mo Mo B B Mo Mo B B Mo Mo B B Mo Mo B B Mo Mo B B Mo Mo B B Mo Mo B B Mo Mo B B Mo Mo B B Mo Mo B B Mo Mo B B Mo Mo B B Mo Mo B B Mo Mo B B Mo Mo B B Mo Mo B B Mo Mo B B Mo Mo B B Mo Mo B B Mo Mo B B Mo Mo B B Mo Mo B B Mo Mo B B Mo Mo B B Mo Mo B B Mo Mo B B Mo Mo B B Mo Mo B B Mo Mo B B Mo Mo B B Mo Mo B", "substrate_atoms": 72, "positions_from_the_learned_potential_A": [[-7.34, 5.59, 7.32], [-5.51, 7.75, 7.97], [-7.34, 6.78, 9.99], [-7.34, 9.69, 10.51], [-5.51, 7.47, 12.14], [-7.34, 5.27, 12.7], [-7.34, 9.51, 14.68], [-7.34, 6.76, 15.18], [-5.53, 5.85, 17.18], [-5.49, 8.8, 17.66], [-7.37, 6.64, 19.27], [-7.38, 9.51, 19.82], [-5.51, 0.47, 7.32], [-3.67, 2.63, 7.97], [-5.51, 1.65, 9.99], [-5.51, 4.57, 10.51], [-3.67, 2.35, 12.14], [-5.51, 0.15, 12.7], [-5.51, 4.38, 14.68], [-5.51, 1.64, 15.18], [-3.66, 0.73, 17.15], [-3.67, 3.66, 17.59], [-5.46, 1.45, 19.26], [-5.37, 4.2, 19.86], [-3.67, 5.59, 7.32], [-12.85, 7.75, 7.97], [-3.67, 6.78, 9.99], [-3.67, 9.69, 10.51], [-12.85, 7.47, 12.14], [-3.67, 5.27, 12.7], [-3.67, 9.51, 14.68], [-3.67, 6.76, 15.18], [-12.86, 5.88, 17.2], [-12.85, 8.81, 17.69], [-3.74, 6.58, 19.3], [-3.66, 9.44, 19.84], [-1.83, 0.47, 7.32], [-11.02, 2.63, 7.97], [-1.83, 1.65, 9.99], [-1.83, 4.57, 10.51], [-11.02, 2.35, 12.14], [-1.84, 0.15, 12.7], [-1.84, 4.38, 14.68], [-1.84, 1.64, 15.18], [-10.99, 0.75, 17.15], [-11.02, 3.69, 17.75], [-1.8, 1.43, 19.32], [-2.02, 4.27, 19.87], [-11.01, 5.59, 7.32], [-9.18, 7.75, 7.97], [-11.01, 6.78, 9.99], [-11.01, 9.69, 10.51], [-9.18, 7.47, 12.14], [-11.02, 5.27, 12.7], [-11.02, 9.51, 14.68], [-11.02, 6.76, 15.18], [-9.21, 5.85, 17.15], [-9.19, 8.74, 17.69], [-11.1, 6.65, 19.49], [-10.98, 9.56, 19.83], [-9.18, 0.47, 7.32], [-7.34, 2.63, 7.97], [-9.18, 1.65, 9.99], [-9.18, 4.57, 10.51], [-7.34, 2.35, 12.14], [-9.18, 0.15, 12.7], [-9.18, 4.38, 14.68], [-9.18, 1.64, 15.18], [-7.33, 0.73, 17.17], [-7.35, 3.66, 17.7], [-9.15, 1.51, 19.38], [-9.14, 4.5, 19.9], [-3.04, 1.03, 33.0], [-0.9, 1.46, 32.69], [-3.04, 1.03, 30.75], [-0.9, 1.45, 30.1], [-2.12, 2.31, 29.04], [-10.99, 2.74, 28.32], [-2.14, 2.3, 26.53], [-11.0, 2.73, 25.83], [-3.36, 3.15, 24.75], [-12.25, 3.58, 24.1], [-3.38, 3.14, 22.15], [-12.24, 3.59, 21.9], [-6.1, 7.01, 33.0], [-3.96, 7.43, 32.69], [-6.1, 7.0, 30.75], [-3.96, 7.43, 30.1], [-5.18, 8.28, 29.04], [-14.05, 8.71, 28.32], [-5.18, 8.29, 26.53], [-14.04, 8.71, 25.82], [-6.41, 9.15, 24.78], [-4.24, 9.58, 24.11], [-6.37, 9.11, 22.24], [-4.25, 9.56, 21.96], [-4.26, 9.57, 33.0], [-13.14, 10.0, 32.69], [-4.26, 9.57, 30.75], [-13.14, 9.99, 30.1], [-10.69, 0.6, 29.04], [-8.55, 1.03, 28.32], [-10.69, 0.6, 26.55], [-8.54, 1.03, 25.82], [-0.9, 1.45, 24.8], [-9.78, 1.86, 24.09], [-0.94, 1.44, 22.05], [-9.81, 1.94, 21.77], [-9.77, 1.89, 33.0], [-7.63, 2.31, 32.69], [-9.77, 1.88, 30.75], [-7.63, 2.31, 30.1], [-8.85, 3.16, 29.04], [-6.71, 3.59, 28.32], [-8.85, 3.16, 26.53], [-6.71, 3.59, 25.8], [-10.08, 4.01, 24.78], [-7.94, 4.45, 24.06], [-10.12, 3.99, 22.31], [-7.83, 4.44, 21.76], [-3.65, 5.3, 33.0], [-12.53, 5.73, 32.69], [-3.65, 5.3, 30.75], [-12.52, 5.72, 30.1], [-2.73, 6.58, 29.04], [-11.61, 7.0, 28.32], [-2.72, 6.58, 26.52], [-11.6, 7.01, 25.77], [-3.94, 7.43, 24.78], [-12.84, 7.88, 24.02], [-3.93, 7.42, 22.07], [-12.84, 7.92, 21.62], [-12.83, 7.86, 33.0], [-10.69, 8.29, 32.69], [-12.83, 7.86, 30.75], [-10.69, 8.28, 30.1], [-11.91, 9.14, 29.04], [-9.77, 9.57, 28.32], [-11.91, 9.13, 26.53], [-9.76, 9.56, 25.8], [-13.12, 9.99, 24.79], [-7.31, 0.17, 24.07], [-13.11, 10.05, 22.1], [-7.31, 0.16, 21.9], [-7.32, 0.18, 33.0], [-5.18, 0.6, 32.69], [-7.32, 0.17, 30.75], [-5.18, 0.6, 30.1], [-6.4, 1.45, 29.04], [-4.26, 1.88, 28.32], [-6.4, 1.46, 26.52], [-4.26, 1.88, 25.78], [-7.64, 2.31, 24.76], [-5.5, 2.72, 24.04], [-7.64, 2.34, 22.1], [-5.49, 2.77, 21.71], [-12.22, 3.59, 33.0], [-10.08, 4.02, 32.69], [-12.22, 3.59, 30.75], [-10.08, 4.02, 30.1], [-11.3, 4.87, 29.04], [-9.16, 5.3, 28.32], [-11.3, 4.88, 26.52], [-9.16, 5.3, 25.8], [-12.51, 5.74, 24.75], [-10.36, 6.17, 24.03], [-12.51, 5.76, 22.14], [-10.3, 6.04, 21.61], [-10.38, 6.15, 33.0], [-8.24, 6.58, 32.69], [-10.38, 6.15, 30.75], [-8.24, 6.58, 30.1], [-9.46, 7.43, 29.04], [-7.32, 7.86, 28.32], [-9.47, 7.43, 26.52], [-7.33, 7.87, 25.81], [-10.69, 8.29, 24.76], [-8.55, 8.71, 24.02], [-10.72, 8.19, 22.12], [-8.58, 8.72, 21.66], [-8.55, 8.72, 33.0], [-6.41, 9.14, 32.69], [-8.55, 8.71, 30.75], [-6.41, 9.14, 30.1], [-7.63, 9.99, 29.04], [-1.81, 0.17, 28.32], [-7.63, 10.0, 26.52], [-1.82, 0.18, 25.81], [-5.18, 0.59, 24.76], [-3.04, 1.02, 24.02], [-5.19, 0.61, 22.04], [-3.08, 0.98, 21.63], [-7.93, 4.45, 33.0], [-5.79, 4.87, 32.69], [-7.93, 4.44, 30.75], [-5.79, 4.87, 30.1], [-7.02, 5.72, 29.04], [-4.87, 6.15, 28.32], [-7.02, 5.72, 26.53], [-4.86, 6.14, 25.81], [-8.24, 6.59, 24.77], [-6.09, 7.01, 24.11], [-8.16, 6.6, 22.05], [-6.05, 7.01, 21.84], [-5.49, 2.74, 33.0], [-3.35, 3.17, 32.69], [-5.49, 2.74, 30.75], [-3.35, 3.16, 30.1], [-4.57, 4.02, 29.04], [-2.43, 4.44, 28.32], [-4.57, 4.01, 26.51], [-2.44, 4.45, 25.81], [-5.79, 4.86, 24.78], [-3.62, 5.31, 24.02], [-5.73, 4.92, 22.34], [-3.66, 5.24, 21.35]], "relaxed_positions_A": [[-7.34, 5.59, 7.32], [-5.51, 7.75, 7.97], [-7.34, 6.78, 9.99], [-7.34, 9.69, 10.51], [-5.51, 7.47, 12.14], [-7.34, 5.27, 12.7], [-7.34, 9.51, 14.68], [-7.34, 6.76, 15.18], [-5.54, 5.88, 17.19], [-5.5, 8.84, 17.68], [-7.38, 6.67, 19.3], [-7.39, 9.56, 19.82], [-5.51, 0.47, 7.32], [-3.67, 2.63, 7.97], [-5.51, 1.65, 9.99], [-5.51, 4.57, 10.51], [-3.67, 2.35, 12.14], [-5.51, 0.15, 12.7], [-5.51, 4.38, 14.68], [-5.51, 1.64, 15.18], [-3.66, 0.76, 17.15], [-3.66, 3.69, 17.58], [-5.5, 1.46, 19.27], [-5.3, 4.19, 19.84], [-3.67, 5.59, 7.32], [-12.85, 7.75, 7.97], [-3.67, 6.78, 9.99], [-3.67, 9.69, 10.51], [-12.85, 7.47, 12.14], [-3.67, 5.27, 12.7], [-3.67, 9.51, 14.68], [-3.67, 6.76, 15.18], [-12.86, 5.88, 17.18], [-12.86, 8.82, 17.65], [-3.72, 6.59, 19.25], [-3.63, 9.42, 19.83], [-1.83, 0.47, 7.32], [-11.02, 2.63, 7.97], [-1.83, 1.65, 9.99], [-1.83, 4.57, 10.51], [-11.02, 2.35, 12.14], [-1.84, 0.15, 12.7], [-1.84, 4.38, 14.68], [-1.84, 1.64, 15.18], [-10.97, 0.75, 17.19], [-11.0, 3.71, 17.76], [-1.78, 1.44, 19.33], [-2.0, 4.28, 19.85], [-11.01, 5.59, 7.32], [-9.18, 7.75, 7.97], [-11.01, 6.78, 9.99], [-11.01, 9.69, 10.51], [-9.18, 7.47, 12.14], [-11.02, 5.27, 12.7], [-11.02, 9.51, 14.68], [-11.02, 6.76, 15.18], [-9.21, 5.89, 17.17], [-9.2, 8.79, 17.68], [-11.11, 6.64, 19.45], [-11.03, 9.51, 19.81], [-9.18, 0.47, 7.32], [-7.34, 2.63, 7.97], [-9.18, 1.65, 9.99], [-9.18, 4.57, 10.51], [-7.34, 2.35, 12.14], [-9.18, 0.15, 12.7], [-9.18, 4.38, 14.68], [-9.18, 1.64, 15.18], [-7.34, 0.74, 17.17], [-7.34, 3.7, 17.7], [-9.11, 1.53, 19.38], [-9.12, 4.52, 19.88], [-3.03, 1.03, 33.01], [-0.89, 1.46, 32.7], [-3.03, 1.03, 30.76], [-0.89, 1.46, 30.11], [-2.11, 2.31, 29.05], [-10.98, 2.74, 28.33], [-2.13, 2.31, 26.54], [-11.0, 2.74, 25.84], [-3.35, 3.16, 24.75], [-12.23, 3.58, 24.1], [-3.35, 3.17, 22.14], [-12.22, 3.61, 21.88], [-6.09, 7.01, 33.01], [-3.95, 7.44, 32.7], [-6.09, 7.01, 30.76], [-3.95, 7.43, 30.11], [-5.17, 8.29, 29.05], [-14.04, 8.71, 28.33], [-5.17, 8.29, 26.55], [-14.03, 8.71, 25.82], [-6.39, 9.14, 24.78], [-4.23, 9.58, 24.11], [-6.36, 9.12, 22.23], [-4.27, 9.58, 21.94], [-4.25, 9.57, 33.01], [-13.13, 10.0, 32.7], [-4.25, 9.57, 30.76], [-13.13, 9.99, 30.11], [-10.68, 0.6, 29.05], [-8.54, 1.03, 28.33], [-10.68, 0.6, 26.56], [-8.53, 1.02, 25.83], [-0.9, 1.46, 24.78], [-9.76, 1.88, 24.13], [-0.93, 1.45, 22.12], [-9.82, 1.93, 21.86], [-9.76, 1.89, 33.01], [-7.62, 2.31, 32.7], [-9.76, 1.88, 30.76], [-7.62, 2.31, 30.11], [-8.84, 3.16, 29.05], [-6.7, 3.59, 28.33], [-8.84, 3.16, 26.55], [-6.7, 3.58, 25.81], [-10.08, 4.02, 24.79], [-7.94, 4.43, 24.09], [-10.09, 4.0, 22.28], [-7.86, 4.45, 21.81], [-3.64, 5.3, 33.01], [-12.52, 5.73, 32.7], [-3.64, 5.3, 30.76], [-12.52, 5.72, 30.11], [-2.72, 6.58, 29.05], [-11.6, 7.01, 28.33], [-2.72, 6.57, 26.53], [-11.6, 7.01, 25.78], [-3.94, 7.43, 24.77], [-12.82, 7.87, 24.04], [-3.92, 7.43, 22.09], [-12.81, 7.91, 21.63], [-12.82, 7.86, 33.01], [-10.68, 8.29, 32.7], [-12.82, 7.86, 30.76], [-10.68, 8.29, 30.11], [-11.9, 9.14, 29.05], [-9.76, 9.57, 28.33], [-11.9, 9.13, 26.54], [-9.75, 9.56, 25.79], [-13.12, 9.99, 24.78], [-7.31, 0.17, 24.07], [-13.13, 10.07, 22.14], [-7.32, 0.19, 21.88], [-7.31, 0.18, 33.01], [-5.17, 0.61, 32.7], [-7.31, 0.18, 30.76], [-5.17, 0.6, 30.11], [-6.4, 1.46, 29.05], [-4.25, 1.88, 28.33], [-6.39, 1.45, 26.54], [-4.26, 1.88, 25.79], [-7.62, 2.31, 24.78], [-5.5, 2.72, 24.05], [-7.65, 2.33, 22.08], [-5.47, 2.77, 21.74], [-12.21, 3.59, 33.01], [-10.07, 4.02, 32.7], [-12.21, 3.59, 30.76], [-10.07, 4.02, 30.11], [-11.29, 4.87, 29.05], [-9.15, 5.3, 28.33], [-11.29, 4.88, 26.54], [-9.15, 5.3, 25.81], [-12.5, 5.74, 24.76], [-10.36, 6.16, 24.05], [-12.49, 5.77, 22.15], [-10.3, 6.08, 21.65], [-10.37, 6.16, 33.01], [-8.23, 6.58, 32.7], [-10.37, 6.15, 30.76], [-8.23, 6.58, 30.11], [-9.46, 7.43, 29.05], [-7.31, 7.86, 28.33], [-9.46, 7.43, 26.53], [-7.32, 7.86, 25.82], [-10.68, 8.29, 24.76], [-8.53, 8.71, 24.04], [-10.68, 8.24, 22.13], [-8.54, 8.71, 21.71], [-8.54, 8.72, 33.01], [-6.4, 9.14, 32.7], [-8.54, 8.71, 30.76], [-6.4, 9.14, 30.11], [-7.62, 9.99, 29.05], [-1.8, 0.18, 28.33], [-7.62, 10.0, 26.54], [-1.81, 0.18, 25.8], [-5.17, 0.59, 24.76], [-3.05, 1.02, 24.04], [-5.18, 0.61, 22.06], [-3.06, 0.99, 21.65], [-7.92, 4.45, 33.01], [-5.78, 4.87, 32.7], [-7.92, 4.44, 30.76], [-5.78, 4.87, 30.11], [-7.01, 5.72, 29.05], [-4.86, 6.15, 28.33], [-7.01, 5.72, 26.55], [-4.85, 6.15, 25.81], [-8.22, 6.58, 24.78], [-6.08, 7.01, 24.13], [-8.16, 6.58, 22.07], [-6.04, 7.02, 21.86], [-5.48, 2.74, 33.01], [-3.34, 3.17, 32.7], [-5.48, 2.74, 30.76], [-3.34, 3.16, 30.11], [-4.56, 4.02, 29.05], [-2.42, 4.44, 28.33], [-4.56, 4.02, 26.53], [-2.43, 4.45, 25.8], [-5.78, 4.87, 24.79], [-3.62, 5.31, 24.01], [-5.74, 4.92, 22.31], [-3.65, 5.27, 21.44]], "largest_force_eV_per_A": 0.018}, "notes_on_the_results": {"warnings": ["TaSb₂ has few states at its Fermi level, which its faces, strain or doping can therefore move, and it's calculated without spin–orbit coupling."]}, "run_times": ["structure search with the learned potential PET-MAD and D3 (216 atoms): 273 s on 16 vCPUs (AMD EPYC).", "r²SCAN+rVV10 relaxation of a slab in our DFT code, 3 runs (72 to 216 atoms): 87 to 1,021 s each on 16 vCPUs (AMD EPYC).", "r²SCAN+rVV10 single point of a slab in our DFT code (216 atoms): 410 s on 60 vCPUs (Intel Xeon).", "r²SCAN+rVV10 single point of a slab in our DFT code, 2 runs (72 to 144 atoms): 115 to 162 s each on 16 vCPUs (AMD EPYC)."]}